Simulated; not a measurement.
{"formula": "C7H6N4Zn", "space_group": "C2/c", "property": "Bader charges", "method": {"name": "r²SCAN+rVV10, with Bader's analysis of the density", "program": "our DFT code", "known_error": "In our tests on over 100 crystals, our DFT code's and VASP's mean charges of an element differed by 0.01 e in the median, and by about 0.3 e at most, in perchlorates, where our DFT code's match a calculation with all the electrons."}, "notes": ["Sites are numbered by element in the order of the structure's list, and are given only where an element's atoms differ by 0.05 e or more.", "A Bader charge is not an oxidation state: in a salt it's usually smaller, and in an alloy it also counts how the atoms share the space.", "Our own script averages the atoms' charges, and gives any maximum of the density on a bond between two like atoms of a non-metal or metalloid to those atoms.", "The remaining notes are on the crystal's structure and ground state.", "The gap in r²SCAN+rVV10 is typically 20 to 30% too narrow, by our tests."], "values": {"mean_charges_e": {"Zn": 1.25, "C": 0.26, "N": -0.86, "H": 0.06}, "charges_of_unlike_sites_e": {"C1": 0.07, "C2": 0.01, "C3": 0.45, "C4": 0.43}, "mean_basin_volumes_Å3": {"Zn": 12.0, "C": 10.5, "N": 13.0, "H": 7.1}}, "structure": {"cell": {"a": 9.575, "b": 14.187, "c": 7.054, "beta": 118.6}, "sites": [["Zn", "4e", 0, 0.0217, 0.25], ["C", "4e", 0, 0.7179, 0.25], ["C", "8f", 0.1469, 0.3407, 0.8223], ["C", "8f", 0.2166, 0.4009, 0.9999], ["C", "8f", 0.2445, 0.3495, 0.7278], ["N", "8f", 0.1353, 0.0904, 0.1579], ["N", "8f", 0.1538, 0.0582, 0.9901], ["H", "8f", 0.0128, 0.2358, 0.8813], ["H", "8f", 0.1804, 0.4171, 0.12], ["H", "8f", 0.2337, 0.317, 0.5827]], "relaxed_in": "r²SCAN+rVV10", "starting_structure": "a measured one from the Crystallography Open Database"}, "ground_state": {"method": "r²SCAN+rVV10", "program": "our DFT code", "energy_above_hull_meV_per_atom": 208, "magnetic_order": "none"}, "notes_on_the_results": {"notes": ["The basins leave out 14% of the cell, where the density is under 0.001 electrons per bohr³."]}, "run_times": {"this_property": ["Our DFT code, r²SCAN+rVV10 single point with Bader charges (36 atoms, 96 k-points): 24 s on 16 vCPUs (AMD EPYC)."]}}